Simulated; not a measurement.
{"formula": "LaNi3PdB", "space_group": "P6/mmm", "property": "relaxed structure and formation energy", "method": {"name": "r²SCAN", "program": "dft", "known_error": "On alloys and other crystals with few anions or none in our tests, it missed measured formation enthalpies by 0.05 eV per atom and volumes by 1.5% on average. Its competing phases and elements may have used any of our builds. Put on one zero, their energies agreed within 0.13 meV per atom in nine of ten, but about one magnetic run in fifty ended in another state."}, "notes": ["A learned potential took the relaxation's first steps, and DFT finished it. No distortion of lower symmetry was looked for, except any that an order of spins or orbitals brings, so the crystal may be unstable against one.", "The hull is built from a list of measured and predicted phases of these elements, in the same method. Most of those were relaxed by a learned potential and then loosely by DFT, which in a few left the potential's cell as it was.", "In our tests the cohesive energies of 22 transition metals missed by 0.4 eV per atom on average, and a compound carries its elements' errors in proportion.", "The states at the Fermi level are averaged over about 0.1 eV.", "A label such as La1 counts that element's sites, in the structure's order.", "Our list of phases has no other structure of this formula, so none was compared."], "values": {"formation_energy_eV_per_atom": -0.501, "energy_above_hull_meV_per_atom": 1, "cohesive_energy_eV_per_atom": 5.2, "band_gap_eV": 0.0, "states_at_fermi_level_per_eV_per_atom": 0.42, "unenhanced_sommerfeld_coefficient_mJ_per_K2_per_mol_of_atoms": 1.0, "density_g_per_cm3": 8.69, "volume_Å3_per_atom": 13.77, "magnetic_order": "none", "dimensions_of_bonding": 3, "is_polar": false, "nearest_neighbours_Å": {"Ni–B": 2.03, "Ni–Pd": 2.66, "La–Ni": 2.93, "La–Pd": 2.98}, "neighbours": {"La1": "6 Pd at 2.98 Å, 12 Ni at 3.39 Å and 2 La at 3.58 Å", "La2": "12 Ni at 2.93 Å, 6 B at 2.98 Å and 2 La at 3.58 Å", "Ni": "2 B at 2.03 Å (95° apart), 5 Ni (4 at 2.58 and 1 at 2.75 Å), 2 Pd at 2.66 Å and 4 La (2 at 2.93 and 2 at 3.39 Å)", "Pd": "6 Ni at 2.66 Å, 3 Pd at 2.98 Å and 3 La at 2.98 Å", "B": "6 Ni at 2.03 Å and 3 La at 2.98 Å [BNi₆La₃ tricapped trigonal prism]"}, "lowest_mixture_of_other_formulas": [{"formula": "LaNi12B6", "space_group": "Cmc2_1", "share_of_atoms": 0.487, "formation_energy_eV_per_atom": -0.407, "structure_is_from": "the Materials Project"}, {"formula": "La3Pd5", "space_group": "Fdd2", "share_of_atoms": 0.267, "formation_energy_eV_per_atom": -0.879, "structure_is_by_analogy": true}, {"formula": "LaNi5", "space_group": "P6/mmm", "share_of_atoms": 0.169, "formation_energy_eV_per_atom": -0.235, "structure_is_from": "the Materials Project"}, {"formula": "LaNi4B", "space_group": "Imma", "share_of_atoms": 0.077, "formation_energy_eV_per_atom": -0.383, "structure_is_by_analogy": true}], "energy_above_that_mixture_meV_per_atom": 1}, "structure": {"cell": {"a": 5.164, "c": 7.155}, "sites": [["La", "1a", 0, 0, 0], ["La", "1b", 0, 0, 0.5], ["Ni", "6i", 0.5, 0, 0.3077], ["Pd", "2c", "1/3", "2/3", 0], ["B", "2d", "1/3", "2/3", 0.5]], "relaxed_in": "r²SCAN", "before_relaxation": {"source": "a calculated one from the Open Quantum Materials Database", "space_group": "P6/mmm", "cell": {"a": 5.195, "c": 7.25}, "sites": [["La", "1a", 0, 0, 0], ["La", "1b", 0, 0, 0.5], ["Ni", "6i", 0.5, 0, 0.3076], ["Pd", "2c", "1/3", "2/3", 0], ["B", "2d", "1/3", "2/3", 0.5]]}}, "notes_on_the_results": {"notes": ["The formation energy is relative to double hcp La, ferromagnetic fcc Ni, fcc Pd (ferromagnetic in r²SCAN, unlike the real metal; the moments lower that metal by about 10 meV per Pd atom) and α-rhombohedral B.", "The relaxed crystal is itself among the listed phases, one from OQMD.", "No lower state came from starting with parallel spins."]}, "run_times": {"relaxation_and_ground_state": ["The learned potential PET-OMat, first guess at the structure, which DFT may not use (12 atoms): 11 s on 4 vCPUs (Intel Xeon).", "r²SCAN single point, 5 runs (12 atoms): from 9 s (245 k-points, light settings) to 23 s (700 k-points) on 4 vCPUs (AMD EPYC), summing to 77 s.", "r²SCAN relaxation (12 atoms, 294 k-points, 5 steps): 7 s on 16 vCPUs (AMD EPYC).", "r²SCAN single point with band energies (12 atoms, 384 k-points, bands at 129 k-points): 7 s on 16 vCPUs (AMD EPYC).", "Together these used 9.6 vCPU-minutes."]}}